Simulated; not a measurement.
{"formula": "Sr2MgO2Cl2", "space_group": "I4/mmm", "property": "refractive index and optical absorption", "method": {"name": "r²SCAN by independent particles, moved to HSE06's gap, without excitons, local fields, phonons or spin–orbit coupling", "program": "dft", "known_error": "In our tests on 54 crystals with direct gaps over 1.2 eV, it missed the refractive index measured below the gap by 3% on average, while Abbe numbers were about a quarter too high, and absorption near the edge was often only half the measured."}, "notes": ["Coordinates of k are in the reciprocal axes of the conventional cell.", "The remaining notes are on the crystal's structure and ground state.", "The gap in r²SCAN is typically 20 to 30% too narrow, by our tests."], "values": {"refractive_index_at_long_wavelengths": 1.78, "electronic_permittivity": 3.18, "refractive_index_at_589_nm": 1.8, "refractive_index_at_589_nm_by_polarisation": {"across c": 1.79, "along c": 1.84}, "birefringence_at_long_wavelengths": 0.046, "birefringence_at_589_nm": 0.05, "abbe_number": 50, "onset_of_direct_absorption_at_1_per_μm_eV": 6.11, "onset_above_band_gap_eV": 0.8, "onset_of_direct_absorption_at_10_per_μm_eV": 7.21, "direct_absorption_at_589_nm_per_μm": 0, "efficiency_of_an_ideal_solar_cell_0.5_μm_thick_by_direct_absorption_percent": 0.0}, "structure": {"cell": {"a": 4.077, "c": 15.145}, "sites": [["Sr", "4e", 0, 0, 0.3936], ["Mg", "2a", 0, 0, 0], ["O", "4c", 0, 0.5, 0], ["Cl", "4e", 0, 0, 0.1794]], "relaxed_in": "r²SCAN", "starting_structure": "a calculated one from the Open Quantum Materials Database"}, "ground_state": {"method": "r²SCAN", "program": "dft", "energy_above_hull_meV_per_atom": 32, "magnetic_order": "none"}, "notes_on_the_results": {"notes": ["Every transition is moved up by 1.00 eV, which makes the least direct gap 5.64 eV, as in HSE06. The band gap in HSE06 is 5.32 eV, and without phonons nothing is absorbed between the two.", "The transition across r²SCAN's least direct gap, at the zone-boundary point k = (0, 0, 1), is weak: its Kane energy 2|p|²/m is 0.06 eV, as a mean over polarisations (0.09 across c and 0.00 along c). That is summed over the 2 transitions within about 0.03 eV of the lowest. The first transition at that point whose mean Kane energy is 1 eV or more lies 1.11 eV higher.", "Direct absorption that is under 1 per μm, but can still matter in a thick piece, begins at the least direct gap of 5.64 eV.", "Some polarisation reaches 1 per μm at 6.08 eV, and at 6.74 eV all of them do, a spread of 0.67 eV. By axis, it is first reached at 6.08 eV across c and 6.74 eV along c.", "Up to 13 eV, the mean ε₂, smoothed by 0.1 eV, has peaks of 3.3 at 8.1 eV and 5.8 at 10.0 eV.", "The onsets share the error of HSE06's gap. In our tests on crystals other than halides to which it gave 4 to 6 eV, HSE06 missed 14 measured band gaps by 0.4 eV on average, nearly always too narrow, and 28 edges of absorption by as much, either way."]}, "run_times": {"this_property": ["HSE06 single point with band energies (7 atoms, 75 k-points, bands at 3 k-points): 9 s on 16 vCPUs (Intel Xeon).", "r²SCAN single point with independent-particle optics (7 atoms, 147 k-points, 64 bands, k·p interpolation between the k-points): 29 s on 4 vCPUs (Intel Xeon).", "r²SCAN single point with independent-particle optics (7 atoms, 147 k-points, 1 k-point for the optics, 26 empty bands): 9 s on 4 vCPUs (Intel Xeon).", "Together these used 4.9 vCPU-minutes."]}}